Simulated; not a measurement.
{"formula": "CuCoZrS4", "space_group": "Imma", "property": "spin–orbit splittings at the band edges", "method": {"name": "r²SCAN with spin–orbit coupling", "program": "dft", "known_error": "In our tests on 11 semiconductors with no atom heavier than tellurium, r²SCAN's split-off energies were typically 5% under the measured ones (in Carrier and Wei, arXiv:cond-mat/0403409), while its gaps are usually too narrow, and its spin splittings have had only one test against measurement (Sakano et al., arXiv:1205.3005)."}, "notes": ["The bands, and so the gap, were made self-consistent with spin–orbit coupling, with no atom moved.", "The crystal has an inversion, which with time reversal keeps every level twofold, so no band's spins are split.", "Coordinates of k are in the reciprocal axes of the conventional cell.", "The remaining notes are on the crystal's structure and ground state.", "r²SCAN puts Cu's and Ag's filled d levels too high, so such a compound's gap is typically 0.6 to 1.1 eV too narrow, and can close."], "structure": {"cell": {"a": 7.125, "b": 7.084, "c": 9.916}, "sites": [["Cu", "4e", 0, 0.25, 0.6193], ["Co", "4a", 0, 0, 0], ["Zr", "4c", 0.25, 0.25, 0.25], ["S", "8h", 0, -0.0029, 0.2359], ["S", "8i", 0.2181, 0.25, 0.9937]], "relaxed_in": "r²SCAN", "starting_structure": "a guess, made by putting other elements into a structure that a learned potential had relaxed, and scaling its cell"}, "values": {"r²SCAN_gap_without_the_coupling_eV": 0.31, "r²SCAN_gap_with_the_coupling_eV": 0.31, "valence_top_at": "Γ", "conduction_bottom_at": "near k = (0.45, 0.55, 0)", "valence_spin_splitting_meV": 0, "valence_spin_splitting_coefficient_α_eV_Å": 0, "conduction_spin_splitting_meV": 0, "conduction_spin_splitting_coefficient_α_eV_Å": 0}, "ground_state": {"method": "r²SCAN", "program": "dft", "energy_above_hull_meV_per_atom": 71, "magnetic_order": "none"}, "notes_on_the_results": {"notes": ["Without the coupling, the valence edge at Γ has three levels within 56 meV. With it, the second pair of levels there lies 3.4 meV lower than the first, and the third 64 meV lower. The closest fit to one threefold level has a split-off energy of 7.4 meV. That doesn't count as a value, since the fit misses one of the levels by 4.3 meV.", "Without the coupling, the conduction edge isn't a threefold level that lies clear of the other bands, so it gets no split-off energy."]}, "run_times": {"this_property": ["r²SCAN+SOC single point with band energies (14 atoms, 4×4×4 k-mesh, with a search for the band edges over many further k-points): 17 s on 16 vCPUs (AMD EPYC)."]}}